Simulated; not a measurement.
{"formula": "Se2F", "space_group": "P1", "property": "phonon spectrum", "method": {"name": "harmonic phonons by finite displacements in r²SCAN+rVV10", "program": "The DFT code for the forces and phonopy 4.13 for the dynamical matrices, with our own scripts for the force constants, their interpolation and the sums", "known_error": "In our tests of r²SCAN on insulators without moments, the highest optical frequency at Γ, without any longitudinal shift, was typically 1.3% from the measured one (91 crystals) and the entropy at 298 K 1.2% (62), with nine in ten within about 6 and 4%, but one soft polar mode was 30% too low. Those tests had phonopy's usual interpolation, and not this one, which hasn't been tested against measurement. It's least sure for the softest sound waves, which it can make too stiff or too soft, and so for the displacements, above all in layers, chains or molecules."}, "notes": ["The force constants are from frozen waves at 8 distinct wavevectors, on a superlattice that is at least 9 Å across. One further wave was calculated apart, and the interpolation doesn't use it.", "The LO–TO splitting is from Born charges and ε∞ found by perturbation theory with r²SCAN.", "The optical frequencies at Γ are without the shift of the longitudinal modes.", "The sums over the modes are given whether or not the crystal survives to each temperature, and leave out anharmonicity and thermal expansion.", "An instability between the calculated wavevectors could be missed, as could a weak one to a uniform strain.", "The Debye temperature is that of a Debye spectrum with the same mean frequency, and can lie far from the usual one, which rests on the sound waves.", "Wavevectors q are in the reciprocal axes of the conventional cell.", "The remaining notes are on the crystal's structure and ground state.", "The gap in r²SCAN+rVV10 is typically 20 to 30% too narrow, by our tests."], "caution": "Some of these results are doubtful; see the notes after them.", "structure": {"cell": {"a": 4.724, "b": 5.588, "c": 6.202, "alpha": 113.95, "beta": 93.83, "gamma": 113.12}, "sites": [["Se", "1a", 0, 0, 0], ["Se", "1a", 0.1832, 0.7511, 0.6529], ["Se", "1a", 0.4754, 0.425, 0.17], ["Se", "1a", 0.7192, 0.2898, 0.4247], ["F", "1a", 0.2853, 0.5592, 0.8175], ["F", "1a", 1.0333, 0.8986, 0.4697]], "relaxed_in": "r²SCAN+rVV10", "starting_structure": "a calculated one from the Alexandria database"}, "values": {"has_imaginary_modes": false, "highest_frequency_cm-1": 490, "optical_frequencies_at_gamma_cm-1": [53, 70, 80, 105, 124, 153, 161, 176, 206, 229, 257, 285, 294, 409, 456], "highest_longitudinal_frequency_at_gamma_cm-1": 489, "frequencies_at_zone_boundary_cm-1": {"q = (0, 1/2, 1/2)": [16, 37, 50, 60, 71, 86, 103, 130, 149, 163, 166, 206, 227, 261, 288, 296, 429, 468], "q = (1/2, 1/2, 0)": [21, 38, 57, 64, 70, 76, 96, 119, 143, 166, 175, 212, 235, 264, 290, 302, 437, 454], "q = (1/2, 0, 1/2)": [30, 37, 49, 62, 79, 86, 101, 126, 154, 166, 167, 206, 238, 263, 291, 304, 415, 459], "q = (1/2, 0, 0)": [32, 48, 58, 65, 70, 78, 95, 115, 153, 163, 175, 205, 229, 264, 284, 296, 411, 459], "q = (1/2, 1/2, 1/2)": [34, 43, 54, 59, 70, 84, 96, 116, 147, 165, 167, 211, 237, 257, 283, 295, 432, 459], "q = (0, 1/2, 0)": [39, 44, 50, 60, 66, 86, 96, 119, 143, 170, 179, 208, 234, 255, 294, 299, 437, 455], "q = (0, 0, 1/2)": [43, 45, 55, 56, 78, 87, 102, 115, 148, 169, 175, 211, 236, 263, 293, 298, 425, 458]}, "dispersion_cm-1": {"(ζ, 0, 0)": {"ζ = 0": [0, 0, 0, 53, 70, 80, 105, 125, 158, 166, 177, 211, 229, 264, 290, 294, 419, 456], "ζ = 1/8*": [16, 20, 33, 51, 71, 80, 105, 125, 157, 165, 176, 211, 229, 263, 289, 295, 419, 457], "ζ = 1/4*": [28, 32, 51, 60, 70, 79, 102, 122, 154, 163, 175, 209, 230, 262, 288, 297, 417, 458], "ζ = 3/8*": [32, 41, 57, 67, 70, 80, 97, 117, 153, 163, 175, 206, 229, 263, 286, 296, 413, 459], "ζ = 1/2": [32, 48, 58, 65, 70, 78, 95, 115, 153, 163, 175, 205, 229, 264, 284, 296, 411, 459]}, "(0, ζ, 0)": {"ζ = 0": [0, 0, 0, 57, 74, 82, 106, 125, 155, 164, 177, 209, 229, 259, 290, 296, 414, 457], "ζ = 1/8*": [14, 18, 27, 57, 73, 80, 106, 124, 154, 165, 176, 210, 230, 258, 291, 296, 417, 457], "ζ = 1/4*": [26, 34, 46, 60, 70, 75, 104, 122, 150, 168, 177, 210, 231, 257, 292, 297, 424, 456], "ζ = 3/8*": [34, 44, 50, 61, 67, 80, 99, 120, 145, 169, 178, 209, 233, 256, 293, 298, 433, 455], "ζ = 1/2": [39, 44, 50, 60, 66, 86, 96, 119, 143, 170, 179, 208, 234, 255, 294, 299, 437, 455]}, "(0, 0, ζ)": {"ζ = 0": [0, 0, 0, 61, 73, 80, 106, 125, 155, 166, 177, 207, 231, 260, 288, 296, 420, 459], "ζ = 1/8*": [15, 17, 25, 61, 71, 81, 106, 123, 154, 167, 176, 208, 231, 261, 289, 296, 421, 459], "ζ = 1/4*": [29, 31, 45, 61, 69, 83, 106, 119, 152, 170, 174, 209, 233, 262, 291, 297, 423, 459], "ζ = 3/8*": [39, 41, 53, 59, 74, 85, 103, 116, 150, 170, 174, 211, 235, 263, 292, 298, 425, 458], "ζ = 1/2": [43, 45, 55, 56, 78, 87, 102, 115, 148, 169, 175, 211, 236, 263, 293, 298, 425, 458]}}, "density_of_states": {"bin_width_cm-1": 25, "percent_of_modes": [1, 12, 14, 9, 7, 4, 12, 1, 6, 6, 6, 11, 0, 0, 0, 0, 3, 3, 5, 0]}, "mean_frequency_cm-1": 179, "mean_frequency_by_element_cm-1": {"Se": 152, "F": 233}, "debye_temperature_of_the_mean_frequency_K": 343, "widest_gap_cm-1": 104, "branch_groups": [{"branches": 7, "range_cm-1": [0, 106], "kinetic_energy_percent": {"Se": 83, "F": 17}}, {"branches": 1, "range_cm-1": [113, 130], "kinetic_energy_percent": {"Se": 79, "F": 21}}, {"branches": 3, "range_cm-1": [143, 181], "kinetic_energy_percent": {"F": 60, "Se": 40}}, {"branches": 1, "range_cm-1": [205, 212], "kinetic_energy_percent": {"F": 67, "Se": 33}}, {"branches": 1, "range_cm-1": [227, 240], "kinetic_energy_percent": {"Se": 79, "F": 21}}, {"branches": 1, "range_cm-1": [255, 264], "kinetic_energy_percent": {"Se": 88, "F": 12}}, {"branches": 2, "range_cm-1": [283, 304], "kinetic_energy_percent": {"Se": 93}}, {"branches": 2, "range_cm-1": [408, 490], "kinetic_energy_percent": {"F": 84, "Se": 16}}], "zero_point_energy_meV_per_atom": 33.3, "vibrational_free_energy_meV_per_atom": {"50 K": 32, "100 K": 26, "200 K": 4, "298 K": -29, "600 K": -172, "1000 K": -421}, "vibrational_entropy_J_per_K_mol_atoms": {"50 K": 6.5, "100 K": 14.9, "200 K": 27.7, "298 K": 36.5, "600 K": 53.2, "1000 K": 65.8}, "isochoric_heat_capacity_J_per_K_mol_atoms": {"50 K": 9.1, "100 K": 15.5, "200 K": 21.0, "298 K": 22.9, "600 K": 24.4, "1000 K": 24.7}, "isochoric_specific_heat_at_298_K_J_per_g_K": 0.389, "mean_on_site_force_constant_N_per_m": {"Se": 158, "F": 84}, "rms_displacement_along_one_axis_at_298_K_Å": {"Se": 0.143, "F": 0.195}, "rms_displacement_along_one_axis_at_0_K_Å": {"Se": 0.05, "F": 0.08}, "rms_displacement_by_axis_at_298_K_Å": {"Se": {"a": 0.146, "b": 0.153, "c": 0.147}, "F": {"a": 0.221, "b": 0.172, "c": 0.187}}}, "ground_state": {"method": "r²SCAN+rVV10", "program": "dft", "energy_above_hull_meV_per_atom": 96, "magnetic_order": "none"}, "notes_on_the_results": {"notes": ["For the interpolation, each force constant, apart from the dipoles' part, which is summed by Ewald's method, is shared among its pair's periodic images, with weights that fall as the seventh power of their distance, and the shares are then adjusted to meet Born and Huang's conditions of rotational invariance and zero stress. That leaves the modes at the superlattice's own wavevectors as they were calculated.", "Calculated apart, the lowest mode is 19 cm⁻¹ at q = (1/6, 1/6, −1/6), where the interpolation gives 23.", "The zone's boundary is listed only where a wave doubles the cell. The softest mode there has 91% of its kinetic energy on Se.", "The displacements are rough, since they rest on long waves that slide layers, chains or molecules past one another.", "The dispersion's lines are in the reciprocal axes of the conventional cell, and run from Γ up to the wave that doubles the primitive cell. A point with * is interpolated, which is least sure for the lowest branches, and can make a real mode imaginary, or an imaginary one real. At ζ = 0 the longitudinal modes have their shift for that direction. On a superlattice under 10 Å across, a low mode with * can be off by half or more, as one was in our test of HfVGe.", "The remaining notes are on the crystal's structure and ground state.", "The crystal's relaxation moved far from the starting structure."]}, "run_times": {"this_property": ["r²SCAN+rVV10 single point, 38 runs (6 atoms, 192 k-points): 16 to 26 s each on 4 vCPUs (AMD EPYC), summing to 12 min.", "r²SCAN+rVV10 single point, 144 runs: from 8 s (12 atoms, 96 k-points) to 61 s (36 atoms, 32 k-points) on 16 vCPUs, summing to 36 min.", "r²SCAN DFPT permittivity and Born charges with their ground state (6 atoms, 210 k-points, further k-points of its own for the field's response): 83 s on 16 vCPUs (Intel Xeon).", "phonopy, phonon spectrum and thermal properties from given force constants (6 atoms): 2 s on 4 vCPUs (Intel Xeon).", "phonopy, phonon spectrum and thermal properties from given force constants (6 atoms): 17 s on 1 vCPU (Intel Xeon).", "phonopy, phonon density of states from given force constants (6 atoms): 7 s on 1 vCPU (Intel Xeon).", "phonopy, phonon dispersion from given force constants (6 atoms): 1 s on 1 vCPU (Intel Xeon).", "Together these used 11 vCPU-hours."]}}